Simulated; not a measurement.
{"formula": "Eu5Ge3", "space_group": "I4/mcm", "property": "Bader charges", "method": {"name": "r²SCAN, with Bader's analysis of the density", "program": "our DFT code", "known_error": "In our tests on over 100 crystals, our DFT code's and VASP's mean charges of an element differed by 0.01 e in the median, and by about 0.3 e at most, in perchlorates, where our DFT code's match a calculation with all the electrons."}, "notes": ["Sites are numbered by element in the order of the structure's list, and are given only where an element's atoms differ by 0.05 e or more.", "A Bader charge is not an oxidation state: in a salt it's usually smaller, and in an alloy it also counts how the atoms share the space.", "Our own script averages the atoms' charges, and gives any maximum of the density on a bond between two like atoms of a non-metal or metalloid to those atoms.", "Electrons between the atoms, as in an electride, count as an atom's unless the density has a maximum there.", "The remaining notes are on the crystal's structure and ground state.", "r²SCAN puts Eu's filled 4f levels too high, which narrows the gap of a compound of divalent Eu or closes it, and its volume can be 5% too small.", "r²SCAN can choose the wrong magnetic order in a metal."], "values": {"mean_charges_e": {"Eu": 1.1, "Ge": -1.84}, "charges_of_unlike_sites_e": {"Eu1": 1.14, "Eu2": 1.09, "Ge1": -2.22, "Ge2": -1.65}, "mean_basin_volumes_Å3": {"Eu": 24.4, "Ge": 36.4}}, "structure": {"cell": {"a": 7.893, "c": 14.844}, "sites": [["Eu", "4c", 0, 0, 0], ["Eu", "16l", 0.1755, 0.6755, 0.1461], ["Ge", "4a", 0, 0, 0.25], ["Ge", "8h", 0.3849, 0.8849, 0]], "relaxed_in": "r²SCAN", "starting_structure": "a calculated one from the Materials Project"}, "ground_state": {"method": "r²SCAN", "program": "our DFT code", "energy_above_hull_meV_per_atom": 0, "magnetic_order": "ferromagnetic"}, "run_times": {"this_property": ["Our DFT code, r²SCAN single point with Bader charges (16 atoms, 200 k-points, spin-polarised): 83 s on 16 vCPUs (AMD EPYC)."]}}